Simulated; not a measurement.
{"stack_from_the_bottom_up": "TiN(001) | Ir(111)", "subject": "The electrical resistance and the adhesion of a clean, sharp join of two conductors, as at the floor of a via in a chip's wiring.", "series": ["Sharp joins of Ir and TiN (what changes is their faces or their orientation, and with those the strains of the match)", "Sharp joins with TiN(001) (what changes is the other conductor, and with it the match of the lattices)", "Sharp joins with Ir(111) (what changes is the other conductor, and with it the match of the lattices)"], "method": {"structure": "Plane-wave PAW r²SCAN in our DFT code, at 0 K, with a smooth cutoff centred on 570 eV and no spin–orbit coupling. The slab has 190 atoms and 100 Å², with vacuum beyond it and a dipole correction. Its crystals share one plane lattice, at which each bulk was relaxed along the normal. Each lead's outer planes keep that bulk's spacing, and the upper ones move as one block. The rest was relaxed with 10 k-points in the plane and 0.2 eV of Gaussian smearing, without spin.", "search": "The learned potentials PET-MAD-XS and PET-MAD proposed forms, in 855 relaxations and short anneals. Those varied each crystal's translation and twin, and the number of each lead's atoms at its face (by whole formula units), which come from or go to its bulk. The first, independent searches ended 0.00 and 0.14 J/m² over PET-MAD's lowest, and others went on from their forms, so a lower one may well exist. r²SCAN relaxed 6 forms, and the lowest that kept both leads' crystals whole is given, whose start PET-MAD had put 0.14 J/m² over its own. The faces, their terminations and orientation, and the repeat were chosen, and not searched. The interfaces were kept sharp, so mixing and reaction weren't tried.", "resistance": "Landauer transmission at zero bias between two semi-infinite perfect crystals, from plane-wave PAW DFT in our DFT code, in r²SCAN, PBEsol and LAK (the meta-GGA of Lebeda, Aschebrock and Kümmel), all on one structure. The junction's potential comes from a slab of 380 atoms, with about 15 Å or more of each crystal, k-points that span 38 Å or more, a Gaussian smearing of 0.1 eV and no search for lower electronic states. Each crystal's potential comes from a bulk run of its own. The plane waves fade out smoothly around 570 eV in r²SCAN, 480 eV in PBEsol and 570 eV in LAK. The conductance per area, G, is averaged over the electrons' energies at 300 K, with the atoms at rest, and is summed over 52 inequivalent k-points in r²SCAN, on a fixed mesh of 10×10. With G₁ and G₂ the perfect crystals' ballistic conductances, the specific resistance is 1/G − (1/G₁ + 1/G₂)/2, a formula that takes the arriving electrons' directions to be randomised. 1 fΩ m² is 10⁻¹⁵ Ω m².", "adhesion": "The work of adhesion parts two materials. A bare lead is left with a perfect, pure face, for which any atoms come from or go to its bulk. Each half keeps the stack's plane lattice, and was shaken and relaxed by r²SCAN, with no search for reconstructions. The energies are single points with 20 k-points and 0.15 eV of smearing, extrapolated to none, each with a search for lower electronic states, which tries other magnetic orders in r²SCAN only. PBEsol and RPBE use r²SCAN's structures, scaled evenly to their own mean volume of the two leads."}, "checks_and_errors": {"resistance": "This method missed its lab check. On sharp joins of 27 pairs of elemental metals, the main method differed from the resistances measured in cold, mostly sputtered multilayers by a factor of 1.8 on average, with 16 too high, and several off by over threefold. A magnet counted by a quarter of the sum of its two spins' resistances. Without the 4 pairs that mix most in those samples the mean factor was 1.6. Where two pairs' measurements differ by over 75%, it ordered them rightly 83% of the time. Through a layer of h-BN it was many orders of magnitude under the one measurement, whose transferred sheet may not have been in clean contact. We found no usable measurement for a conducting liner, a residue or a compound's join. As a second code, SIESTA with TBtrans repeated 88 of our smaller junctions in PBEsol, on the same structures and by the same formula. Of those, 53 had a liner or residue, and 81 were drawn at random. It gave no result on 2 more. It hadn't finished 2 more. Our DFT code's whole resistance differed from SIESTA's by a median 1.9%, and by at most 17%.", "adhesion": "Works of adhesion missed our lab check, on 12 similar pairs, nearly all with Cu. Clean cells at 0 K differed from the measurements, most of which were made hot, by 99% of their size on average (10 too high).", "our_tests_of_these_stacks": "In 12 stacks, longer leads with refined k-points moved the resistance by under 4%, but by 9% through graphene. In eight, denser k-points moved the work by under 1%. Relaxing 4 Å more of each lead moved the work by up to 3%, and the resistance by up to 4% in six joins and by 5, 9 and 21% through three crystalline films. In 12 joins drawn at random, a search of twice the effort from another seed found a form over 0.01 J/m² lower once, by 0.02 J/m². Another orientation can change both values far more. ", "limits": "A real join is often rough, mixed or contaminated. A small repeat has no widely spaced misfit dislocations, and fixes the crystals' orientation and strain."}, "layers_in_r²SCAN": {"lower TiN": {"crystal": "rock salt", "surface_cells": 11, "principal_strains_in_the_plane_percent": [1.8, 0.2], "strain_along_the_normal_percent": -0.4}, "upper Ir": {"crystal": "fcc", "surface_cells": 16, "principal_strains_in_the_plane_percent": [-0.2, -1.8], "strain_along_the_normal_percent": 0.5, "least_angle_between_its_closest_rows_of_metal_atoms_and_those_of_the_crystal_below_deg": 4}, "atoms_added_to_the_lower_and_the_upper_lead's_perfect_face": [0, 0]}, "resistance": {"by_method": {"r²SCAN": {"specific_resistance_fOhm_m2": 3.2, "conductance_per_fOhm_m2": 0.256, "perfect_crystal's_ballistic_conductance_per_fOhm_m2": {"lower TiN": 1.12, "upper Ir": 1.91}, "percent_of_channels_reflected": {"lower TiN": 77.2, "upper Ir": 86.6}, "percent_that_must_reflect_for_want_of_a_channel_at_the_same_wavevector_of_this_cell": {"lower TiN": 0.0, "upper Ir": 41.0}, "change_in_the_resistance_on_every_other_k_point_percent": 0.5}, "PBEsol": {"specific_resistance_fOhm_m2": 2.79, "conductance_per_fOhm_m2": 0.2863, "perfect_crystal's_ballistic_conductance_per_fOhm_m2": {"lower TiN": 1.12, "upper Ir": 1.94}, "percent_of_channels_reflected": {"lower TiN": 74.3, "upper Ir": 85.2}, "percent_that_must_reflect_for_want_of_a_channel_at_the_same_wavevector_of_this_cell": {"lower TiN": 0.0, "upper Ir": 42.0}, "change_in_the_resistance_on_every_other_k_point_percent": 0.8}, "LAK": {"specific_resistance_fOhm_m2": 3.43, "conductance_per_fOhm_m2": 0.2418, "perfect_crystal's_ballistic_conductance_per_fOhm_m2": {"lower TiN": 1.13, "upper Ir": 1.88}, "percent_of_channels_reflected": {"lower TiN": 78.6, "upper Ir": 87.2}, "percent_that_must_reflect_for_want_of_a_channel_at_the_same_wavevector_of_this_cell": {"lower TiN": 0.0, "upper Ir": 40.0}, "change_in_the_resistance_on_every_other_k_point_percent": 1.4}, "PBEsol+SOC": {"no_result": "It ran out of memory."}}, "range_across_methods_as_percent_of_their_mean": 20.4, "what_it_adds_to_a_via_of_10_by_10_nm_in_r²SCAN_ohm": 32.0, "specific_resistance_if_the_join_scattered_every_electron_at_random_from_r²SCAN's_leads_fOhm_m2": 0.707}, "adhesion": {"lower TiN | upper Ir": {"work_of_adhesion_J_m2": {"r²SCAN": 2.17, "PBEsol": 2.06, "RPBE": 1.4}, "work_functions_of_the_parted_faces_in_r²SCAN_eV": {"lower half": 2.79, "upper half": 5.58}}}, "other_low_forms": [{"r²SCAN_energy_over_the_given_form_J_m2": 0.011, "atoms_added_to_the_lower_and_the_upper_lead's_perfect_face": [0, -5], "r²SCAN_specific_resistance_fOhm_m2": 2.12}], "with_copper_for_comparison": {"TiN(001) | Cu(111)": {"specific_resistance_fOhm_m2": {"r²SCAN": 1.51, "PBEsol": 1.48, "LAK": 1.51}, "work_of_adhesion_J_m2": {"r²SCAN": 1.32, "PBEsol": 1.43, "RPBE": 0.7}}, "Cu(111) | Ir(111)": {"specific_resistance_fOhm_m2": {"r²SCAN": 0.486, "PBEsol": 0.488, "LAK": 0.503, "PBEsol+SOC": 0.496}, "work_of_adhesion_J_m2": {"r²SCAN": 3.39, "PBEsol": 3.57, "RPBE": 2.62}}}, "bonds_and_charges_in_r²SCAN": {"lower TiN | upper Ir": {"spacing_of_the_two_first_layers_A": 2.45, "their_ranges_of_heights_A": [0.48, 0.45], "pairs_of_the_two_materials": {"N-Ir": {"shortest_A": 2.14, "within_2.54_A": {"per_nm2": 3.0, "mean_A": 2.18}}, "Ti-Ir": {"shortest_A": 2.5, "within_3.43_A": {"per_nm2": 37.8, "mean_A": 2.89}}}, "atoms_at_the_interface": {"lower TiN": {"N": {"atoms": 11, "mean_bader_charge_e": -1.63}, "Ti": {"atoms": 11, "mean_bader_charge_e": 1.84}}, "upper Ir": {"Ir": {"atoms": 16, "mean_bader_charge_e": -0.26}}}}, "the leads' deeper relaxed planes": {"lower TiN": {"N": {"atoms": 22, "mean_bader_charge_e": -1.8}, "Ti": {"atoms": 22, "mean_bader_charge_e": 1.88}}, "upper Ir": {"Ir": {"atoms": 32, "mean_bader_charge_e": 0.01}}}, "net_bader_charge_e_per_nm2": {"lower TiN": 3.9, "upper Ir": -3.9}}, "structure": {"about": "The relaxed slab. Its first 44 atoms and its next 32 are perfect crystal, which the lower and the upper lead continue.", "cell_A": [[9.6331, 0.0, 0.0], [-2.9276, 10.4292, 0.0], [0.0, 0.0, 33.0]], "atoms_A": [["N", 0.936, 7.585, 8.607], ["N", 4.817, 0.0, 8.607], ["N", 5.77, 2.844, 8.607], ["N", 6.723, 5.689, 8.607], ["N", -1.957, 8.533, 8.607], ["N", 1.923, 0.948, 8.607], ["N", 2.876, 3.792, 8.607], ["N", 3.829, 6.637, 8.607], ["N", 4.782, 9.481, 8.607], ["N", 8.663, 1.896, 8.607], ["N", -0.017, 4.741, 8.607], ["Ti", -0.987, 6.637, 8.607], ["Ti", -0.034, 9.481, 8.607], ["Ti", 3.846, 1.896, 8.607], ["Ti", 4.799, 4.741, 8.607], ["Ti", 5.752, 7.585, 8.607], ["Ti", 0.0, 0.0, 8.607], ["Ti", 0.953, 2.844, 8.607], ["Ti", 1.906, 5.689, 8.607], ["Ti", 2.859, 8.533, 8.607], ["Ti", 6.74, 0.948, 8.607], ["Ti", 7.693, 3.792, 8.607], ["N", -0.987, 6.637, 6.5], ["N", -0.034, 9.481, 6.5], ["N", 3.846, 1.896, 6.5], ["N", 4.799, 4.741, 6.5], ["N", 5.752, 7.585, 6.5], ["N", 0.0, 0.0, 6.5], ["N", 0.953, 2.844, 6.5], ["N", 1.906, 5.689, 6.5], ["N", 2.859, 8.533, 6.5], ["N", 6.74, 0.948, 6.5], ["N", 7.693, 3.792, 6.5], ["Ti", 6.723, 5.689, 6.5], ["Ti", -1.957, 8.533, 6.5], ["Ti", 1.923, 0.948, 6.5], ["Ti", 2.876, 3.792, 6.5], ["Ti", 3.829, 6.637, 6.5], ["Ti", 4.782, 9.481, 6.5], ["Ti", 8.663, 1.896, 6.5], ["Ti", -0.017, 4.741, 6.5], ["Ti", 0.936, 7.585, 6.5], ["Ti", 4.817, 0.0, 6.5], ["Ti", 5.77, 2.844, 6.5], ["Ir", 2.863, 8.554, 24.178], ["Ir", 0.271, 9.205, 24.178], ["Ir", -2.32, 9.857, 24.178], ["Ir", 7.65, 0.08, 24.178], ["Ir", 5.058, 0.732, 24.178], ["Ir", 2.467, 1.384, 24.178], ["Ir", -0.124, 2.035, 24.178], ["Ir", 6.918, 2.687, 24.178], ["Ir", 4.326, 3.339, 24.178], ["Ir", 1.735, 3.991, 24.178], ["Ir", -0.856, 4.643, 24.178], ["Ir", 6.186, 5.295, 24.178], ["Ir", 3.594, 5.946, 24.178], ["Ir", 1.003, 6.598, 24.178], ["Ir", -1.588, 7.25, 24.178], ["Ir", 5.454, 7.902, 24.178], ["Ir", 4.349, 8.994, 26.409], ["Ir", 1.758, 9.645, 26.409], ["Ir", -0.833, 10.297, 26.409], ["Ir", 9.136, 0.52, 26.409], ["Ir", 6.545, 1.172, 26.409], ["Ir", 3.954, 1.824, 26.409], ["Ir", 1.362, 2.475, 26.409], ["Ir", 8.404, 3.127, 26.409], ["Ir", 5.813, 3.779, 26.409], ["Ir", 3.222, 4.431, 26.409], ["Ir", 0.63, 5.083, 26.409], ["Ir", 7.672, 5.735, 26.409], ["Ir", 5.081, 6.386, 26.409], ["Ir", 2.49, 7.038, 26.409], ["Ir", -0.102, 7.69, 26.409], ["Ir", 6.94, 8.342, 26.409], ["N", 9.575, 0.035, 14.824], ["N", 0.96, 2.843, 14.799], ["N", 1.959, 5.666, 14.788], ["N", 2.855, 8.525, 14.972], ["N", 6.685, 0.97, 14.786], ["N", 7.697, 3.795, 14.801], ["N", -0.931, 6.6, 14.824], ["N", -0.041, 9.473, 15.0], ["N", 3.833, 1.903, 14.788], ["N", 4.814, 4.734, 14.791], ["N", 5.754, 7.587, 15.003], ["Ti", 4.784, 9.537, 15.099], ["Ti", 8.536, 1.909, 15.203], ["Ti", 0.114, 4.729, 15.226], ["Ti", 0.928, 7.535, 15.109], ["Ti", 4.786, 0.044, 15.097], ["Ti", 5.714, 2.847, 15.258], ["Ti", 6.863, 5.649, 15.169], ["Ti", -1.968, 8.535, 15.19], ["Ti", 1.793, 0.988, 15.159], ["Ti", 2.927, 3.79, 15.267], ["Ti", 3.872, 6.593, 15.11], ["N", 4.775, 9.481, 12.866], ["N", 8.653, 1.904, 12.816], ["N", -0.007, 4.734, 12.814], ["N", 0.943, 7.585, 12.864], ["N", 4.802, -0.001, 12.855], ["N", 5.767, 2.85, 12.798], ["N", 6.733, 5.693, 12.847], ["N", -1.958, 8.533, 12.885], ["N", 1.913, 0.944, 12.846], ["N", 2.88, 3.789, 12.796], ["N", 3.843, 6.638, 12.853], ["Ti", 2.858, 8.532, 12.874], ["Ti", 6.722, 0.965, 12.845], ["Ti", 7.703, 3.794, 12.864], ["Ti", -0.978, 6.638, 12.859], ["Ti", -0.049, 9.476, 12.868], ["Ti", 3.82, 1.906, 12.866], ["Ti", 4.824, 4.732, 12.867], ["Ti", 5.766, 7.588, 12.863], ["Ti", -0.006, -0.002, 12.859], ["Ti", 0.94, 2.849, 12.864], ["Ti", 1.927, 5.675, 12.849], ["N", 2.859, 8.533, 10.758], ["N", 6.735, 0.948, 10.713], ["N", 7.694, 3.794, 10.714], ["N", -0.985, 6.638, 10.724], ["N", -0.036, 9.48, 10.758], ["N", 3.843, 1.895, 10.712], ["N", 4.803, 4.743, 10.713], ["N", 5.754, 7.586, 10.756], ["N", -0.003, -0.001, 10.724], ["N", 0.952, 2.843, 10.713], ["N", 1.91, 5.689, 10.713], ["Ti", 0.937, 7.585, 10.71], ["Ti", 4.811, -0.002, 10.707], ["Ti", 5.765, 2.846, 10.677], ["Ti", 6.729, 5.694, 10.694], ["Ti", -1.957, 8.533, 10.711], ["Ti", 1.917, 0.944, 10.694], ["Ti", 2.879, 3.791, 10.676], ["Ti", 3.834, 6.639, 10.706], ["Ti", 4.782, 9.481, 10.713], ["Ti", 8.658, 1.895, 10.683], ["Ti", -0.012, 4.743, 10.681], ["Ir", -1.596, 7.245, 17.494], ["Ir", 5.482, 7.902, 17.165], ["Ir", 2.872, 8.586, 17.115], ["Ir", 0.26, 9.248, 17.149], ["Ir", -2.299, 9.889, 17.505], ["Ir", 7.674, 0.119, 17.518], ["Ir", 5.061, 0.791, 17.525], ["Ir", 2.456, 1.438, 17.541], ["Ir", -0.126, 2.035, 17.552], ["Ir", 6.922, 2.657, 17.556], ["Ir", 4.322, 3.333, 17.56], ["Ir", 1.722, 4.015, 17.565], ["Ir", -0.859, 4.658, 17.568], ["Ir", 6.191, 5.266, 17.551], ["Ir", 3.589, 5.911, 17.528], ["Ir", 0.988, 6.583, 17.513], ["Ir", -0.104, 7.676, 19.702], ["Ir", 6.929, 8.315, 19.678], ["Ir", 4.337, 8.944, 19.6], ["Ir", 1.742, 9.604, 19.601], ["Ir", -0.84, 10.282, 19.71], ["Ir", 9.121, 0.501, 19.76], ["Ir", 6.532, 1.146, 19.768], ["Ir", 3.95, 1.804, 19.775], ["Ir", 1.362, 2.466, 19.787], ["Ir", 8.4, 3.107, 19.789], ["Ir", 5.802, 3.753, 19.792], ["Ir", 3.202, 4.413, 19.791], ["Ir", 0.6, 5.065, 19.79], ["Ir", 7.64, 5.716, 19.783], ["Ir", 5.059, 6.374, 19.737], ["Ir", 2.48, 7.025, 19.717], ["Ir", 1.377, 8.123, 21.944], ["Ir", -1.212, 8.765, 21.943], ["Ir", 5.826, 9.406, 21.934], ["Ir", 3.234, 10.054, 21.937], ["Ir", 3.572, 0.276, 21.945], ["Ir", 0.983, 0.929, 21.97], ["Ir", 8.022, 1.58, 21.986], ["Ir", 5.432, 2.234, 21.994], ["Ir", 2.842, 2.893, 21.997], ["Ir", 0.248, 3.548, 21.996], ["Ir", 7.287, 4.203, 21.989], ["Ir", 4.695, 4.866, 21.977], ["Ir", 2.104, 5.524, 21.971], ["Ir", -0.488, 6.175, 21.973], ["Ir", 6.551, 6.826, 21.967], ["Ir", 3.963, 7.476, 21.955]]}, "run_times": ["r²SCAN relaxation of a bulk crystal, in our DFT code, 2 runs (1 to 2 atoms): 6 to 8 s each on 8 vCPUs (AMD EPYC).", "r²SCAN relaxation of the bulk crystals on their common plane lattice, in our DFT code (2 atoms): 65 s on 16 vCPUs (AMD EPYC).", "search for the stack's forms with the learned potentials PET-MAD-XS and PET-MAD, 4 runs (185 to 190 atoms): 879 to 1,616 s each on 16 vCPUs (AMD EPYC, Intel Xeon).", "r²SCAN relaxation of the stack, in our DFT code, 6 runs (184 to 190 atoms): 40 to 172 s each on one H200.", "r²SCAN single point of a strained bulk crystal, in our DFT code (1 atoms): 74 s on 16 vCPUs (AMD EPYC).", "r²SCAN single point, in our DFT code, 4 runs (80 to 190 atoms): 42 to 117 s each on one H200.", "r²SCAN relaxation of one of the parted halves, in our DFT code, 2 runs (80 to 110 atoms): 11 to 12 s each on one H200.", "PBEsol relaxation of a bulk crystal, in our DFT code (2 atoms): 15 s on 16 vCPUs (AMD EPYC).", "PBEsol relaxation of a bulk crystal, in our DFT code (1 atoms): 5 s on 8 vCPUs (AMD EPYC).", "PBEsol single point, in our DFT code, 3 runs (80 to 190 atoms): 27 to 62 s each on one H200.", "RPBE relaxation of a bulk crystal, in our DFT code (2 atoms): 7 s on 16 vCPUs (AMD EPYC).", "RPBE relaxation of a bulk crystal, in our DFT code (1 atoms): 5 s on 8 vCPUs (AMD EPYC).", "RPBE single point, in our DFT code, 3 runs (80 to 190 atoms): 28 to 65 s each on one H200.", "r²SCAN transmission in our DFT code, 2 runs (375 to 380 atoms): 220 to 247 s each on one H200.", "PBEsol transmission in our DFT code (380 atoms): 178 s on one H200.", "LAK transmission in our DFT code (380 atoms): 229 s on one H200.", "transmission in our DFT code, with no result as it ran out of memory: 172 s on one H200.", "PBEsol+SOC transmission in our DFT code, in which at least one calculation stopped for want of memory, 2 runs: 10 to 505 s each on 32 vCPUs (AMD EPYC)."]}